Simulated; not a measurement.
{"formula": "BaCuV2O7", "space_group": "Pnma", "property": "magnetic ordering temperature, exchange couplings and magnons", "method": {"name": "r²SCAN+U (U = 3 eV on Cu and 1 eV on V) fit to collinear orders' energies, with a classical Monte Carlo", "program": "The DFT code and UppASD 6.0.2", "known_error": "Our tests had too few crystals with such spins to give its error."}, "notes": ["These values belong to the calculated collinear order, which may well not be the real one, and another order would have others.", "The couplings are from the energies of collinear orders, with the relaxed crystal held. 15 runs were made, in cells of up to 88 atoms. The k-meshes have 8 to 18 points.", "Without a U, this fit gave KCuF₃ five times its measured temperature, so with spins on Cu its temperatures may be far too high.", "The model leaves out anisotropy, which can hold a collinear order against a small gain.", "The Curie–Weiss temperature is much rougher than an ordering temperature, and can have the wrong sign where couplings compete.", "A coupling's neighbours are the number of such pairs that an atom of its first site has, on average.", "With the same couplings, quantum spins S would have mean-field and Curie–Weiss temperatures (S + 1)/S times as large as these classical ones.", "With a U the couplings and magnons may still be too strong. Classical spins order too low, which can hide that in the temperature.", "The remaining notes are on the crystal's structure and ground state.", "In our tests on ten oxides and oxychlorides of divalent Cu, the gap in r²SCAN with a U missed measured ones by 0.4 eV on average, and was from 1.0 too narrow to 0.4 too wide.", "r²SCAN+U can choose the wrong magnetic order, or give one to a crystal that really has none."], "caution": "The crystal's structure or ground state is in some doubt; see the notes after the results.", "structure": {"cell": {"a": 15.082, "b": 5.509, "c": 7.491}, "sites": [["Ba", "4c", 0.2007, 0.25, 0.117], ["Cu", "4c", 0.1326, 0.25, 0.6142], ["V", "4c", 0.3936, 0.25, 0.8569], ["V", "4c", 0.4097, 0.25, 0.3867], ["O", "4c", 0.0173, 0.25, 0.1389], ["O", "4c", 0.3739, 0.25, 0.6189], ["O", "4c", 0.4958, 0.25, 0.92], ["O", "8d", 0.1419, 0.5002, 0.7985], ["O", "8d", 0.1628, 0.5003, 0.4366]], "relaxed_in": "r²SCAN+U (U = 3 eV on Cu and 1 eV on V)", "starting_structure": "a measured one from the Crystallography Open Database"}, "values": {"curie_temperature_K": null, "mean_field_temperature_K": null, "curie_weiss_temperature_K": 3.2, "model_keeps_the_order": false, "magnon_bandwidth_meV": null, "mean_spins_with_what_they_induce_μB": {"Cu": 1.0}, "chief_couplings": [{"pair": "Cu–Cu", "distance_Å": 5.15, "neighbours": 2, "J_meV": 0.11}, {"pair": "Cu–Cu", "distance_Å": 5.51, "neighbours": 2, "J_meV": 0.29}, {"pair": "Cu–Cu", "distance_Å": 5.85, "neighbours": 4, "J_meV": 0.02}, {"pair": "Cu–Cu", "distance_Å": 7.49, "neighbours": 2, "J_meV": -0.04}, {"pair": "Cu–Cu", "distance_Å": 7.55, "neighbours": 2, "J_meV": 0.02}, {"pair": "Cu–Cu", "distance_Å": 7.81, "neighbours": 2, "J_meV": 0.0}, {"pair": "Cu–Cu", "distance_Å": 9.3, "neighbours": 4, "J_meV": 0.0}]}, "ground_state": {"method": "r²SCAN+U", "program": "dft", "energy_above_hull_meV_per_atom": 0, "magnetic_order": "ferromagnetic", "kind_of_order_is_decided_in_this_method": false}, "notes_on_the_results": {"notes": ["They are fitted to E = −Σ J e·e over pairs of unit vectors, so a positive J favours parallel spins. There are 7 couplings, out to 9.3 Å, which take in those of longer bonds. The fit misses the energies by 0.00 meV per spin, where those energies span 0.75 meV per spin.", "All of one atom's couplings add up to: Cu +0.82 meV.", "Cooled in UppASD, the model ends in a spiral with a period of about 20 Å, 0.02 meV per spin below this order. That gain is 4.4% of the cooled state's energy. In that state the Cu–Cu pairs at 7.49 Å that are parallel in this order have a mean cosine of −0.71, and the Cu–Cu pairs at 7.55 Å that are parallel in this order have a mean cosine of −0.62.", "In a classical Monte Carlo (UppASD) the cooled state orders at 1.3 K, against 3.3 K in mean field. Since that state isn't the collinear order that was calculated, neither of its temperatures is given as a value.", "The remaining notes are on the crystal's structure and ground state.", "The magnetic order is undecided, since the lowest states are too close to rank with confidence."]}, "run_times": {"this_property": ["r²SCAN+U single point, 15 runs (spin-polarised): from 24 s (44 atoms, 18 k-points) to 75 s (88 atoms, 12 k-points) on 16 vCPUs (AMD EPYC), summing to 13 min.", "UppASD, classical Heisenberg Monte Carlo temperature scan with the model's ground state (4 spins and 36 couplings per cell, supercells of some thousands of spins): 48 s on 16 vCPUs (AMD EPYC).", "Together these used 3.7 vCPU-hours."]}}